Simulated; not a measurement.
{"property": "how strain changes a hop's barrier", "host": "3C-SiC", "formula": "SiC", "defect": "an interstitial Pt", "symbol": "Pt_i", "method": "Plane-wave PAW DFT, in a supercell of 256 sites with one k-point away from Γ, Gaussian smearing of 0.01 eV and no symmetry, at 0 K and without vibrations, dispersion or spin–orbit coupling. The starts are the lowest form and the highest saddle of the lowest path for long-range travel that a search with elastic bands had found in r²SCAN, without strain and with an older build. r²SCAN relaxed the atoms to 0.005 eV/Å without strain, and to 0.01 at each strain of the series. The saddle, to twice those forces, came from a minimum-mode search that tested its curvature and order once but not its ends, and was mostly followed by relaxations across that mode and our own Newton steps along it. HSE06 and PBEsol each moved the atoms again, without strain. Each method has its own lattice and elastic constants, and its cutoff's middle is 570 eV in r²SCAN, 390 eV in HSE06 and 390 eV in PBEsol. Each relaxed cell was searched for lower electronic states. A strained one starts from the unstrained structure and magnetic order, so another form may come lower under strain. Dipoles come from the stress less the perfect supercell's, averaged over the defect's own symmetry.", "known_error": "This kind missed its check against measurements. The main methods missed five measured migration volumes, all small, by 93% of their mean size on average. Only one was in a host with a gap, germanium, where r²SCAN has the right sign but over twice the size. No saddle's anisotropy was checked. A migration volume can depend on the supercell's size, mostly in oxides and Ge. In r²SCAN a larger supercell changed 13 of 77 migration volumes by over 10% and 0.5 Å³, with a median of 19% among those. Ten of them were among the 32 in oxides, and two among the five in Ge.", "definitions": "Strain and stress are positive in tension. The conventional cell's a lies along x and its b in the plane of x and y, and tensors are listed as xx, yy, zz, yz, xz and xy. The elastic dipole is minus the formation energy's slope in the strain, with the atoms' chemical potentials fixed. The relaxation volume is that energy's slope in the pressure, where 1 Å³ is 6.24 meV/GPa. It's the crystal's change of volume at a fixed number of sites. An atom's listed neighbours are only its nearest, and may leave out bonds that are over about a tenth longer. The barrier is the saddle's energy over the lowest form's, which needn't lie beside it, and leaves out the defect's formation. The migration dipole is the saddle's less the mean over the lowest form's orientations, and a positive migration volume means that pressure raises the barrier. Under biaxial strain the crystal is a film on the named plane with a free face, and under uniaxial stress a bar along the named direction with free sides, both by linear elasticity. Slopes are for the printed orientation under each equivalent plane or direction. The series takes at each sign the one that lowers the energy most, as if the defect could turn, and does so for the form and the saddle separately, so it gives the easiest copy of this hop, which needn't be enough for long-range travel. The barrier's slopes hold only while a strain splits the lowest form's orientations by less than kT.", "notes": ["This charge needn't be the stable one at a given Fermi level."], "host_crystal": {"space_group": "F-43m", "a_b_c_Å": {"r²SCAN": [4.357, 4.357, 4.357], "HSE06": [4.349, 4.349, 4.349], "PBEsol": [4.356, 4.356, 4.356]}, "volume_per_atom_Å3": {"r²SCAN": 10.34, "HSE06": 10.28, "PBEsol": 10.33}, "bulk_modulus_GPa": {"r²SCAN": 226, "HSE06": 232, "PBEsol": 221}, "elastic_constants_in_r²SCAN_GPa": {"C11": 413, "C12": 133, "C44": 260}, "band_gap_eV": {"r²SCAN": 1.72, "HSE06": 2.22, "PBEsol": 1.24}, "gap_under_pressure_meV_per_GPa": {"r²SCAN": -2.8, "HSE06": -2.6, "PBEsol": -4.0}}, "lowest_form": {"charge": 0, "net_spin_μB": 0, "structure_in_r²SCAN": {"point_group_within_0.04_Å": "m", "in_words": "One Pt lies between the sites, with 2 C at 2.00 to 2.01 Å, 1 Si at 2.13 Å, 2 C at 2.31 Å and 4 Si at 2.38 to 2.39 Å. One C has 3 Si at 1.77 to 1.89 Å and 1 Pt at 2.00 Å, and lies 0.52 Å from a site of C, which in the perfect crystal has 4 neighbours at a mean 1.89 Å. The host's other largest moves are Si by 0.51 Å and C by 0.33 Å.", "nearest_atoms_Å": ["C -0.18 -0.70 -0.70", "Pt 0.18 0.70 0.70", "Si -1.53 -1.51 -1.51", "Si 0.74 0.66 -1.63", "Si 0.74 -1.63 0.66", "C -0.43 2.05 2.04", "Si -1.91 0.94 0.94", "C 1.86 -0.42 1.84", "C 1.86 1.84 -0.42", "Si 0.70 0.73 3.02", "Si 0.70 3.02 0.73"]}, "Bader_charges_and_volumes_in_r²SCAN": "Pt -0.99 e and 17.0 Å³; C -2.38 e and 14.0 Å³; the perfect host's C -2.89 e and 16.5 Å³; the perfect host's Si +2.89 e and 4.2 Å³", "elastic_dipole_eV": {"r²SCAN": [34.5, 28.7, 28.7, 8.9, -6.5, -6.5], "HSE06": [33.6, 28.7, 28.7, 8.9, -6.6, -6.6], "PBEsol": [32.2, 27.1, 27.1, 7.7, -5.6, -5.6]}, "relaxation_volume_Å3": {"r²SCAN": 21.7, "HSE06": 20.9, "PBEsol": 20.8}}, "saddle": {"charge": 0, "net_spin_μB": 0, "structure_in_r²SCAN": {"point_group_within_0.04_Å": "m", "in_words": "One Pt lies between the sites, with 1 C at 1.99 Å, 1 Si at 2.06 Å, 3 Si at 2.26 to 2.39 Å and 2 C at 2.29 Å. One Si lies between the sites, with 1 C at 1.77 Å, 2 C at 2.04 Å, 1 Pt at 2.06 Å and 1 Si at 2.44 Å. A site of Si, which in the perfect crystal has 4 neighbours at a mean 1.89 Å, is empty, with 3 C at 2.08 to 2.17 Å and 1 C at 2.42 Å from its middle. The host's other largest moves are C by 0.54 Å and Si by 0.32 Å.", "nearest_atoms_Å": ["Si 0.69 0.06 -0.69", "Pt -0.77 0.19 0.77", "C 1.36 -1.44 -1.36", "C -1.33 -1.64 1.33", "C 1.38 0.95 1.01", "C -1.01 0.95 -1.38", "Si -2.32 -0.35 2.32", "Si -2.13 1.97 -0.08", "Si 0.08 1.97 2.13", "Si 2.40 -0.26 -2.40"]}, "Bader_charges_and_volumes_in_r²SCAN": "Pt -0.87 e and 17.1 Å³; Si +2.46 e and 5.6 Å³", "elastic_dipole_eV": {"r²SCAN": [33.6, 27.9, 33.6, -6.5, -15.4, 6.5], "HSE06": [33.4, 28.7, 33.4, -7.2, -17.0, 7.2], "PBEsol": [31.3, 25.3, 31.3, -5.2, -13.6, 5.2]}, "relaxation_volume_Å3": {"r²SCAN": 22.4, "HSE06": 22.0, "PBEsol": 21.2}}, "hop": {"largest_moves_between_its_ends": "Pt by (1.7, 0.0, 1.7) Å", "barrier_eV": {"r²SCAN": 2.2, "HSE06": 2.26, "PBEsol": 2.04}, "migration_dipole_eV": {"r²SCAN": [3.0, -2.8, 3.0, -6.5, -15.4, 6.5], "HSE06": [3.1, -1.6, 3.1, -7.2, -17.0, 7.2], "PBEsol": [2.5, -3.5, 2.5, -5.2, -13.6, 5.2]}, "migration_volume_Å3": {"r²SCAN": 0.8, "HSE06": 1.1, "PBEsol": 0.3}, "slopes_of_the_barrier": {"meV_per_%_of_biaxial_strain": {"(0 0 1), (1 0 0)": {"r²SCAN": 17, "HSE06": 6, "PBEsol": 28}, "(0 1 0)": {"r²SCAN": -78, "HSE06": -73, "PBEsol": -74}}, "meV_per_%_of_strain_under_uniaxial_stress": {"[1 1 0], [0 1 -1]": {"r²SCAN": -52, "HSE06": -64, "PBEsol": -34}, "[1 -1 0], [0 1 1]": {"r²SCAN": 70, "HSE06": 71, "PBEsol": 64}, "[1 0 -1]": {"r²SCAN": -186, "HSE06": -199, "PBEsol": -168}, "[1 0 1]": {"r²SCAN": 104, "HSE06": 121, "PBEsol": 89}}}, "classical_rates_with_an_assumed_prefactor_of_1e13_per_s": {"at_400_°C": {"log10_of_hops_per_s": {"r²SCAN": -3.5, "HSE06": -4.0, "PBEsol": -2.3}, "factor_at_1_GPa_of_pressure": {"r²SCAN": 0.92, "HSE06": 0.89, "PBEsol": 0.96}, "range_of_the_methods_in_decades": 1.7}, "at_1000_°C": {"log10_of_hops_per_s": {"r²SCAN": 4.3, "HSE06": 4.0, "PBEsol": 4.9}, "factor_at_1_GPa_of_pressure": {"r²SCAN": 0.96, "HSE06": 0.94, "PBEsol": 0.98}, "range_of_the_methods_in_decades": 0.9}}}, "agreement_of_the_methods": "Each of the defect's volumes and slopes has 3 methods. Of the 9 that aren't close to zero, they agree on every sign, and their range is a median 16% of the largest size.", "series_in_r²SCAN": {"hydrostatic_pressure": {"volume_change_%": [-1.5, 0.0, 1.5], "pressure_GPa": [3.51, 0.0, -3.29], "lowest_form": {"change_in_formation_energy_meV": [468, 0, -452], "mean_distance_from_Pt_to_its_2_nearest_C_Å": [1.999, 2.005, 2.011]}, "saddle": {"change_in_formation_energy_meV": [482, 0, -470], "mean_distance_from_Pt_to_its_1_nearest_C_Å": [1.984, 1.993, 2.001]}, "barrier_eV": [2.212, 2.198, 2.18]}, "biaxial_strain_on_(0 0 1)_unless_another_is_named": {"strain_%": [-2.0, -1.0, 0.0, 1.0, 2.0], "stress_GPa": [-9.86, -4.76, 0.0, 4.44, 8.6], "volume_change_per_unit_strain": 1.35, "lowest_form": {"plane": ["(1 0 0)", "(1 0 0)", null, "(0 0 1)", "(0 0 1)"], "change_in_formation_energy_meV": [727, 358, 0, -444, -881], "mean_distance_from_Pt_to_its_2_nearest_C_Å": [1.986, 1.995, 2.005, 2.008, 2.012]}, "saddle": {"plane": ["(0 0 1)", "(0 0 1)", null, "(0 1 0)", "(0 1 0)"], "change_in_formation_energy_meV": [713, 383, 0, -490, -973], "mean_distance_from_Pt_to_its_1_nearest_C_Å": [2.005, 1.986, 1.993, 1.994, 1.995]}, "barrier_eV": [2.184, 2.223, 2.198, 2.152, 2.107]}, "uniaxial_stress_along_[1 1 0]_unless_another_is_named": {"strain_%": [-1.0, 0.0, 1.0], "stress_GPa": [-5.02, 0.0, 4.75], "volume_change_per_unit_strain": 0.72, "lowest_form": {"direction": ["[0 1 -1]", null, "[1 -1 0]"], "change_in_formation_energy_meV": [101, 0, -304], "mean_distance_from_Pt_to_its_2_nearest_C_Å": [2.005, 2.005, 2.006]}, "saddle": {"direction": ["[1 0 1]", null, "[1 0 -1]"], "change_in_formation_energy_meV": [107, 0, -407], "mean_distance_from_Pt_to_its_1_nearest_C_Å": [1.987, 1.993, 1.988]}, "barrier_eV": [2.204, 2.198, 2.094]}}, "run_times": ["r²SCAN relaxation and search for lower states of the perfect supercell, in the DFT code (256 atoms): 160 s on 8 vCPUs (AMD EPYC).", "r²SCAN relaxation and search for lower states, in the DFT code (257 atoms): 1,100 s on 8 vCPUs (Intel Xeon).", "r²SCAN relaxations and searches for lower states under strain of the perfect supercell, in the DFT code, 8 runs (256 atoms): 246 to 1,763 s each on 8 vCPUs (AMD EPYC, Intel Xeon).", "r²SCAN relaxations and searches for lower states under strain, in the DFT code (257 atoms): 3,606 s on 8 vCPUs (AMD EPYC).", "r²SCAN saddle search and search for lower states, in the DFT code (257 atoms): 1,255 s on 8 vCPUs (AMD EPYC).", "r²SCAN saddle searches and searches for lower states under strain, in the DFT code (257 atoms): 3,577 s on 8 vCPUs (AMD EPYC).", "HSE06 relaxation and search for lower states of the perfect supercell, in the DFT code (256 atoms): 32 s on one H200.", "HSE06 relaxation and search for lower states, in the DFT code (257 atoms): 31 s on one H100.", "HSE06 saddle search and search for lower states, in the DFT code (257 atoms): 32 s on one H100.", "PBEsol relaxation and search for lower states of the perfect supercell, in the DFT code (256 atoms): 73 s on 8 vCPUs (AMD EPYC).", "PBEsol relaxation and search for lower states, in the DFT code (257 atoms): 101 s on 8 vCPUs (AMD EPYC).", "PBEsol saddle search and search for lower states, in the DFT code (257 atoms): 177 s on 8 vCPUs (AMD EPYC)."]}